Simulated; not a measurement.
{"formula": "BaPdInSi2", "space_group": "I4mm", "property": "orbital make-up of the electronic states", "method": {"name": "r²SCAN, with Löwdin's projections of the states", "program": "our DFT code", "known_error": "In our tests on 61 crystals, our DFT code and VASP agreed within 0.05 eV on a centre and 1 point on a share nine times in ten, but another choice of orbitals often changes a share by 10 to 60% of itself, and typically moves a centre by 0.1 eV, or by 0.3 for an early metal's d and 0.7 for a metal's p."}, "notes": ["Our DFT code projects the states on free atoms' orbitals, made orthogonal by Löwdin's method, and our own script averages over energy, so counts and shares are approximate.", "A shell's centre is the mean energy of the middle 80% of its filled states, over all its element's atoms, and its marks are the means around their 10% and 90% points. Its count includes its share of the bonds, so a formally empty shell has one too.", "Energies are from the Fermi level, and states are counted down to −12 eV, or −17 for Ba 5p, In 5s, In 5p and Si 3p. A shell may have gaps between its marks, so its centre is a mean and needn't be a level. Weight in a distant band can pull a mark far out, and the centre too.", "Densities of states are of both spins, and are converged to about 5%, except beside narrow peaks and in dips. Those at the Fermi level are averaged over about 0.1 eV, so beside a steep edge they take in its tail.", "The rest of the states lies in shells that aren't named, such as most elements' outer s, or in no orbital, as between the atoms. Most metals' empty p shells aren't projected on, so their neighbours' counts and shares take in part of that weight.", "The empty d shell of Ba is projected on for the shares, and not for the counts.", "The d shell of Ba is wide enough to take in part of the neighbours' states, so its weight at the Fermi level can be too high.", "These states are calculated without spin–orbit coupling, which would split Ba 5p and In 5p."], "values": {"filled_shells": {"Ba 5p": {"electrons_per_atom": 5.9, "centre_eV": -13.29, "lower_mark_eV": -13.5, "upper_mark_eV": -11.9}, "Pd 4d": {"electrons_per_atom": 9.3, "centre_eV": -3.69, "lower_mark_eV": -5.1, "upper_mark_eV": -2.1}, "In 5s": {"electrons_per_atom": 1.3, "centre_eV": -5.36, "lower_mark_eV": -9.4, "upper_mark_eV": -1.8}, "In 5p": {"electrons_per_atom": 2.2, "centre_eV": -3.17, "lower_mark_eV": -9.9, "upper_mark_eV": -0.6}, "Si 3p": {"electrons_per_atom": 2.9, "centre_eV": -2.81, "lower_mark_eV": -6.8, "upper_mark_eV": -0.6}}, "states_at_the_fermi_level_per_eV_per_atom": 0.29, "mean_states_per_eV_per_atom_in_ranges_from_the_fermi_level": {"−1.5 to 0 eV": 0.51, "−0.3 to 0 eV": 0.32, "0 to 0.3 eV": 0.32, "0 to 1.5 eV": 0.29}, "shares_at_the_fermi_level_percent": {"Si 3p": 35, "Ba 5d": 19, "In 5p": 19, "Pd 4d": 11, "In 5s": 3, "the rest": 13}, "states_at_the_fermi_level_per_eV_per_atom_of_its_element": {"Ba 5d": 0.28, "Pd 4d": 0.15, "In 5s": 0.049, "In 5p": 0.27, "Si 3p": 0.25}}, "structure": {"cell": {"a": 4.579, "c": 10.737}, "sites": [["Ba", "2a", 0, 0, 0], ["Pd", "2a", 0, 0, 0.3446], ["In", "2a", 0, 0, 0.6068], ["Si", "4b", 0, 0.5, 0.2574]], "relaxed_in": "r²SCAN", "starting_structure": "a calculated one from the Open Quantum Materials Database"}, "ground_state": {"method": "r²SCAN", "program": "our DFT code", "energy_above_hull_meV_per_atom": 116, "magnetic_order": "none"}, "notes_on_the_results": {"notes": ["Within 1.5 eV of the Fermi level the density of states, per eV and atom and averaged over about 0.1 eV, is highest (0.67) at −1.30 eV. Within 1.5 eV of the Fermi level it is lowest (0.20) at the upper end of that range."]}, "run_times": {"this_property": ["Our DFT code, r²SCAN single point with density of states, 2 runs (5 atoms, 9×9×9 k-mesh, 16×16×16 k-mesh for the density of states): 88 to 97 s each on 4 vCPUs (Intel Xeon).", "Of these, the runs added for the analysis of the shells (methods run: r²SCAN) used 6.5 vCPU-minutes.", "Of these, the runs added for the analysis of the Fermi level (methods run: r²SCAN) used 5.9 vCPU-minutes.", "A calculation may also rest on runs that weren't added for it."]}}